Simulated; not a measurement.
{"property": "core-level binding energies and their shifts (XPS)", "surface": "α-cristobalite SiO₂(101) with 4.9 single silanols per nm²", "species": "What this step leaves on the surface.", "step": "Co-reactant's ligand exchange, on α-cristobalite SiO₂(101) with 4.9 single silanols per nm²: first Hf(NEtMe)₄ binds at O–H and loses NEtMe as HNEtMe; and in this step iPrOH replaces the grafted group's NEtMe with OiPr, releasing HNEtMe", "equation": "O–Hf(NEtMe)₃* + iPrOH → O–Hf(NEtMe)₂(OiPr)* + HNEtMe", "notation": "A star marks what is bound to the surface. The atoms before a grafted atom count the surface's hydrogens that its ligands have taken, and it may be bonded to more. NEtMe is ethylmethylamido.", "molecules": ["Hf(NEtMe)₄, tetrakis(ethylmethylamido)hafnium (TEMAH)", "iPrOH, isopropanol", "HNEtMe, ethylmethylamine"], "structure_from": "r²SCAN+rVV10 in our DFT code relaxed it, after a search with a learned potential. Nothing here shows that the step occurs, and the product may have lower forms.", "series": ["Core levels after a step on α-cristobalite SiO₂(101) with 4.9 single silanols per nm²: first M(NEtMe)₄ binds at O–H and loses NEtMe as HNEtMe; and in this step iPrOH replaces the grafted group's NEtMe with OiPr, releasing HNEtMe, changing the central atom M", "Core levels after a step on α-cristobalite SiO₂(101) with 4.9 single silanols per nm²: first HfL₄ binds at O–H and loses L as HL; and in this step iPrOH replaces the grafted group's L with OiPr, releasing HL, changing the ligand L", "Core levels after a step on α-cristobalite SiO₂(101) with 4.9 single silanols per nm²: first Hf(NEtMe)₄ binds at O–H and loses NEtMe as HNEtMe; and in this step HY replaces the grafted group's NEtMe with Y, releasing HNEtMe, changing the molecule HY"], "slab": "The slab was cut from the bulk crystal, with two sheets of tetrahedra. Its lowest layers are held at the bulk's places, and their cut bonds are capped with H. Its top was annealed with the learned potential PET-MAD-S 1.6, and r²SCAN+rVV10 then chose among several forms. Here its cell has 65 O, 32 Si, 38 H, Hf, 9 C and 2 N in all, on 1.63 nm², which makes 0.61 of the added species per nm².", "definition": "A binding energy is the energy that takes one electron out of that atom's core shell, with the other electrons relaxed and the nuclei held, as in the main line of an X-ray photoelectron spectrum (XPS). It counts from the clean face's vacuum level, with the substrate's own lines held where they are on the clean face, as spectra are aligned in practice. A measured spectrum counts from the sample's Fermi level, and so lies several eV lower, so it's the distances between the lines here, the substrate's included, that compare with one. A shift is this line less the other, so that a positive one is a higher binding energy. Its initial-state part is the change in the depth of the shell's Kohn–Sham level without a hole, and its final-state part is the rest, which is negative where the hole is better screened. Satellites, multiplets and vibrations are left out.", "method": "Plane-wave PAW DFT in VASP 6.6.1, in r²SCAN, HSE06 and PBEsol, all on that one structure, with a cutoff of 450 eV, real-space projectors, Gaussian smearing of 0.05 eV, the Γ point, and the Coulomb kernel cut off across the vacuum. The PAW files are O, Si_GW, H, Hf_sv_GW, C and N_GW. Each energy is the difference of two self-consistent total energies, with and without the hole (ΔSCF). The hole is spherical and has no spin, and the rest of the core is frozen. The runs have no spin. The electron leaves the slab. Our own classical correction turns the thin slab, with a hole in every cell, into a thick solid with one hole. It treats the hole as a charge in a layered dielectric (after Komsa and Pasquarello, Phys. Rev. Lett. 110, 095505, 2013), whose permittivity is the slab's own answer to a field in r²SCAN. With a hole the bands' fillings are held, with few or no empty bands, so VASP's warnings of too few bands and of their order are expected. The energy is minimised until a step gains under 3 meV, or for at most 16 steps (twice, if those still gain over 30), in PBEsol from the ground state's orbitals, and then in each other functional from the last one's. That aims at the state which grows out of the ground state, though where the hole pulls an empty level down, electrons can drift into it. Charges are Bader's, from critic2, and count the hole's own. They're only a rough guide to a shift, since a hole makes its atom's basin swell, and the border between two atoms of one element moves easily. So a species' gain of Bader electrons overstates what the hole draws from the slab, most of all where its atom is bonded to the surface. A bond here is a distance within about 0.4 Å of the sum of two covalent radii.", "scale": "The calculation gives only differences, so each functional is made to match one measured line of each element, which no shift depends on: Hf 4f7/2 at 14.2 eV from the Fermi level in hafnium (as given by the X-Ray Data Booklet), with HSE06 made to match r²SCAN on HfCl4 gas instead; O 1s at 539.9 eV in H2O gas (as given by Ozaki et al., 2016); N 1s at 405.52 eV in NH3 gas (as given by Jana and Herbert, 2023); C 1s at 290.84 eV in CH4 gas (as given by Wang and Chong, 2025); Si 2p3/2 at 107.1 eV in SiH4 gas (our estimate from the 107.3 eV that Ozaki et al., 2016 give for Si 2p, which we take for the doublet's centre). ", "known_errors": "Our lab check was on OH, water and small molecules on oxides, half of them on TiO₂. r²SCAN missed 14 measured shifts between two lines of one element in one sample by 0.30 eV on average, or 11% of their mean size (HSE06 by 0.31 eV and PBEsol by 0.29 eV), and by 1.1 at most, and had the right sign in 14 of the 14 of 0.2 eV or more. It missed 4 distances between lines of unlike elements by 0.34 eV on average, or 0.16% (HSE06 by 0.26 eV and PBEsol by 0.53 eV), and by 0.5 at most. That met our own marks. It had no case like this one, with such a species on this sort of substrate, so these values' errors may be larger. A transition metal's own line in a compound is less sure: r²SCAN missed 6 measured shifts of Ti, Cr, Fe and Co between gases by 0.45 eV on average, or 18% (HSE06 by 0.30 eV). The scale of Hf is set in a metallic crystal, and carries over to other materials less well. On such scales r²SCAN's binding energies of gases were off from measurements by -0.1 to +0.1 eV for Sn, -1.2 to -0.3 eV for Ti, -1.1 to -0.3 eV for Cr, +0.3 to +0.4 eV for Fe and +0.2 to +0.9 eV for Co (at most 0.3%), and no other element was tested. A distance between such a line and another element's has that error too, and shifts between like compounds should be surer. On the molecules by which we chose the PAW files, r²SCAN's shifts differed on average from those of all-electron PySCF, whose whole core relaxes, by 0.04 eV for Hf (2%; 3 molecules; 0.25 eV in the final-state part alone), 0.03 eV for O (2%; 8 molecules; 0.05 eV in the final-state part alone), 0.04 eV for N (1%; 8 molecules; 0.02 eV in the final-state part alone), 0.05 eV for C (1%; 10 molecules; 0.03 eV in the final-state part alone) and 0.18 eV for Si (7%; 6 molecules; 0.11 eV in the final-state part alone). In tests on a few insulators and semiconductors, a line moved by 0.03 eV on average and 0.16 at most with the holes twice as far apart, at the same coverage (21 holes, in PBEsol); by 0.03 eV on average and 0.10 at most with a thicker slab (9 holes, in PBEsol); by 0.01 eV on average and 0.08 at most with a finer k-mesh (15 holes, in PBEsol); by 0.03 eV on average and 0.13 at most with a cutoff of 600 eV and exact projectors (9 holes, in r²SCAN). Between our thin slabs of one compound, the distance of the substrate's own lines from each other varies by up to about 0.4 eV (0.7 in SrTiO₃). No shift of a surface species from a free molecule was checked against measurements, and such a one also has the error of the face's vacuum level. The lines are for this coverage, and include the field of the species in the other cells. In three PBEsol tests outside metals, a quarter of the coverage moved a line by 0.14 to 0.37 eV, or 14 to 27% of the species' change to the vacuum level. A line also depends on its structure: bonds 0.02 Å shorter moved one molecule's Hf 4f by 0.22 eV.", "substrate": {"about": "Its own lines are of a hole on one atom near the clean slab's middle, which is only 4 Å under its outermost atoms, moved by their initial-state shifts to the mean of that element's atoms there.", "binding_energy_eV": {"Si 2p3/2": {"r²SCAN": 108.64, "HSE06": 108.69, "PBEsol": 108.4}, "O 1s": {"r²SCAN": 537.97, "HSE06": 537.95, "PBEsol": 537.94}}, "electronic_permittivity_in_the_slab's_middle_in_r²SCAN": 2.2, "change_of_the_vacuum_level_from_the_clean_face's_in_r²SCAN_eV": -0.41}, "lines": [{"line": "Hf 4f7/2", "atom": "Hf1", "which_is": "Hf in C9H23HfN2O, bonded to O and 2 N, and to 2 O of the surface", "atoms_like_it_with_itself": 1, "bond_lengths_ang": {"O": [1.98], "N": [2.02, 2.04], "surface O": [1.98, 2.54]}, "height_over_the_clean_face's_outermost_heavy_atom_ang": 1.4, "binding_energy_eV": {"r²SCAN": 21.1, "HSE06": 21.12, "PBEsol": 20.79}, "shifts": [{"from": "free Hf(NEtMe)4's Hf bonded to 4 N", "eV": {"r²SCAN": 0.97, "HSE06": 0.99, "PBEsol": 0.93}, "initial-state_part_in_r²SCAN_eV": 1.27, "final-state_part_in_r²SCAN_eV": -0.3}], "in_r²SCAN": {"bader_charge_without_and_with_the_hole_e": [2.48, 2.54], "species'_gain_of_bader_electrons_with_the_hole": 0.21, "correction_for_the_hole's_images_already_included_eV": 2.25}}, {"line": "O 1s", "atom": "O2", "which_is": "O in C9H23HfN2O, bonded to C and Hf", "atoms_like_it_with_itself": 1, "bond_lengths_ang": {"C": [1.43], "Hf": [1.98]}, "hydrogen_bonds": ["accepted from O, 1.64 Å from the H"], "height_over_the_clean_face's_outermost_heavy_atom_ang": 1.4, "binding_energy_eV": {"r²SCAN": 536.51, "HSE06": 536.49, "PBEsol": 536.62}, "shifts": [{"from": "the substrate's own line", "eV": {"r²SCAN": -1.46, "HSE06": -1.46, "PBEsol": -1.32}, "initial-state_part_in_r²SCAN_eV": -0.71, "final-state_part_in_r²SCAN_eV": -0.75}, {"from": "free iPrOH's O bonded to H and C", "eV": {"r²SCAN": -1.99, "HSE06": -2.0, "PBEsol": -1.94}, "initial-state_part_in_r²SCAN_eV": 0.14, "final-state_part_in_r²SCAN_eV": -2.13}], "in_r²SCAN": {"bader_charge_without_and_with_the_hole_e": [-1.24, -0.72], "species'_gain_of_bader_electrons_with_the_hole": 0.13, "correction_for_the_hole's_images_already_included_eV": 2.23}}, {"line": "N 1s", "atom": "N3", "which_is": "N in C9H23HfN2O, bonded to 2 C and Hf", "atoms_like_it_with_itself": 2, "bond_lengths_ang": {"C": [1.45, 1.46], "Hf": [2.02]}, "height_over_the_clean_face's_outermost_heavy_atom_ang": 2.7, "binding_energy_eV": {"r²SCAN": 402.64, "HSE06": 402.7, "PBEsol": 402.81}, "shifts": [{"from": "free Hf(NEtMe)4's N bonded to 2 C and Hf", "eV": {"r²SCAN": -0.11, "HSE06": -0.11, "PBEsol": -0.12}, "initial-state_part_in_r²SCAN_eV": 0.35, "final-state_part_in_r²SCAN_eV": -0.46}], "in_r²SCAN": {"bader_charge_without_and_with_the_hole_e": [-1.29, -1.2], "species'_gain_of_bader_electrons_with_the_hole": 0.11, "range_of_the_like_atoms'_initial-state_shifts_from_this_one_eV": [0.0, 0.22], "correction_for_the_hole's_images_already_included_eV": 2.29}}, {"line": "C 1s", "atom": "C4", "which_is": "C in C9H23HfN2O, bonded to H, O and 2 C", "atoms_like_it_with_itself": 1, "bond_lengths_ang": {"H": [1.1], "O": [1.43], "C": [1.52, 1.52]}, "height_over_the_clean_face's_outermost_heavy_atom_ang": 2.0, "binding_energy_eV": {"r²SCAN": 291.74, "HSE06": 291.81, "PBEsol": 291.75}, "shifts": [{"from": "free iPrOH's C bonded to H, O and 2 C", "eV": {"r²SCAN": -0.51, "HSE06": -0.5, "PBEsol": -0.56}, "initial-state_part_in_r²SCAN_eV": 0.51, "final-state_part_in_r²SCAN_eV": -1.02}], "in_r²SCAN": {"bader_charge_without_and_with_the_hole_e": [0.57, -0.54], "species'_gain_of_bader_electrons_with_the_hole": 0.08, "correction_for_the_hole's_images_already_included_eV": 2.26}}, {"line": "C 1s", "atom": "C5", "which_is": "C in C9H23HfN2O, bonded to 2 H, N and C", "atoms_like_it_with_itself": 2, "bond_lengths_ang": {"H": [1.1, 1.1], "N": [1.46], "C": [1.53]}, "height_over_the_clean_face's_outermost_heavy_atom_ang": 2.2, "binding_energy_eV": {"r²SCAN": 290.57, "HSE06": 290.62, "PBEsol": 290.57}, "shifts": [{"from": "free Hf(NEtMe)4's C bonded to 2 H, N and C", "eV": {"r²SCAN": -0.24, "HSE06": -0.24, "PBEsol": -0.26}, "initial-state_part_in_r²SCAN_eV": 0.36, "final-state_part_in_r²SCAN_eV": -0.6}], "in_r²SCAN": {"bader_charge_without_and_with_the_hole_e": [0.39, -0.72], "species'_gain_of_bader_electrons_with_the_hole": 0.07, "range_of_the_like_atoms'_initial-state_shifts_from_this_one_eV": [0.0, 0.1], "correction_for_the_hole's_images_already_included_eV": 2.27}}, {"line": "C 1s", "atom": "C6", "which_is": "C in C9H23HfN2O, bonded to 3 H and N", "atoms_like_it_with_itself": 1, "bond_lengths_ang": {"H": [1.09, 1.1, 1.1], "N": [1.45]}, "height_over_the_clean_face's_outermost_heavy_atom_ang": 3.9, "binding_energy_eV": {"r²SCAN": 290.61, "HSE06": 290.63, "PBEsol": 290.58}, "shifts": [{"from": "free Hf(NEtMe)4's C bonded to 3 H and N (the mean of 4 such atoms, at 290.79 eV in r²SCAN, which lie from 290.73 to 290.92)", "eV": {"r²SCAN": -0.18, "HSE06": -0.18, "PBEsol": -0.18}, "initial-state_part_in_r²SCAN_eV": 0.19, "final-state_part_in_r²SCAN_eV": -0.37}], "in_r²SCAN": {"bader_charge_without_and_with_the_hole_e": [0.39, -0.74], "species'_gain_of_bader_electrons_with_the_hole": 0.09, "correction_for_the_hole's_images_already_included_eV": 2.38}}, {"line": "C 1s", "atom": "C7", "which_is": "C in C9H23HfN2O, bonded to 3 H and N", "atoms_like_it_with_itself": 1, "bond_lengths_ang": {"H": [1.09, 1.1, 1.1], "N": [1.45]}, "height_over_the_clean_face's_outermost_heavy_atom_ang": 3.0, "binding_energy_eV": {"r²SCAN": 291.01, "HSE06": 291.03, "PBEsol": 290.97}, "shifts": [{"from": "free Hf(NEtMe)4's C bonded to 3 H and N (the mean of 4 such atoms, at 290.79 eV in r²SCAN, which lie from 290.73 to 290.92)", "eV": {"r²SCAN": 0.22, "HSE06": 0.22, "PBEsol": 0.21}, "initial-state_part_in_r²SCAN_eV": 0.64, "final-state_part_in_r²SCAN_eV": -0.42}], "in_r²SCAN": {"bader_charge_without_and_with_the_hole_e": [0.36, -0.76], "species'_gain_of_bader_electrons_with_the_hole": 0.09, "correction_for_the_hole's_images_already_included_eV": 2.32}}, {"line": "C 1s", "atom": "C8", "which_is": "C in C9H23HfN2O, bonded to 3 H and C", "atoms_like_it_with_itself": 4, "bond_lengths_ang": {"H": [1.09, 1.09, 1.09], "C": [1.52]}, "height_over_the_clean_face's_outermost_heavy_atom_ang": 1.6, "binding_energy_eV": {"r²SCAN": 289.9, "HSE06": 289.91, "PBEsol": 289.87}, "shifts": [{"from": "free Hf(NEtMe)4's C bonded to 3 H and C", "eV": {"r²SCAN": -0.2, "HSE06": -0.2, "PBEsol": -0.24}, "initial-state_part_in_r²SCAN_eV": 0.41, "final-state_part_in_r²SCAN_eV": -0.61}], "in_r²SCAN": {"bader_charge_without_and_with_the_hole_e": [-0.03, -1.12], "species'_gain_of_bader_electrons_with_the_hole": 0.06, "range_of_the_like_atoms'_initial-state_shifts_from_this_one_eV": [-0.22, 0.2], "correction_for_the_hole's_images_already_included_eV": 2.23}}, {"line": "O 1s", "atom": "O9", "which_is": "surface O bonded to H and Si, and to Hf of the species", "atoms_like_it_with_itself": 1, "bond_lengths_ang": {"H": [0.97], "Si": [1.65], "species Hf": [2.54]}, "height_over_the_clean_face's_outermost_heavy_atom_ang": 0.0, "binding_energy_eV": {"r²SCAN": 538.79, "HSE06": 538.8, "PBEsol": 538.68}, "shifts": [{"from": "the substrate's own line", "eV": {"r²SCAN": 0.82, "HSE06": 0.85, "PBEsol": 0.74}, "initial-state_part_in_r²SCAN_eV": 0.72, "final-state_part_in_r²SCAN_eV": 0.1}], "in_r²SCAN": {"bader_charge_without_and_with_the_hole_e": [-1.49, -0.91], "correction_for_the_hole's_images_already_included_eV": 2.12}}, {"line": "O 1s", "atom": "O10", "which_is": "surface O bonded to Si, and to Hf of the species", "atoms_like_it_with_itself": 1, "bond_lengths_ang": {"Si": [1.59], "species Hf": [1.98]}, "height_over_the_clean_face's_outermost_heavy_atom_ang": -0.3, "binding_energy_eV": {"r²SCAN": 536.37, "HSE06": 536.35, "PBEsol": 536.4}, "shifts": [{"from": "the substrate's own line", "eV": {"r²SCAN": -1.6, "HSE06": -1.6, "PBEsol": -1.55}, "initial-state_part_in_r²SCAN_eV": -0.93, "final-state_part_in_r²SCAN_eV": -0.67}], "in_r²SCAN": {"bader_charge_without_and_with_the_hole_e": [-1.49, -0.84], "correction_for_the_hole's_images_already_included_eV": 2.12}}], "agreement_of_the_functionals": {"shifts_whose_sign_they_agree_on": 11, "shifts_whose_sign_they_disagree_on": 0, "their_mean_span": "0.05 eV, or 7% of the shifts' mean size"}, "clean_face's_top_atoms'_binding_energies_in_r²SCAN_eV": ["O bonded to H and Si, 0.3 Å deep: 538.52", "O bonded to 2 Si, 1.3 Å deep: 538.13", "O bonded to 2 Si, 1.9 Å deep: 538.04", "O bonded to 2 Si, 2.9 Å deep: 537.98"], "structure": {"about": "In Å, with z along the outward normal. The atoms with lines are numbered, and the rest of the species and the slab's nearest atoms follow.", "cell_ang": [[12.857, 0.0, 0.0], [-2.052, 12.692, 0.0], [0.0, 0.0, 23.0]], "atoms": ["Hf1 0.00 0.00 0.00", "O2 0.34 1.95 -0.02", "N3 -1.56 -0.09 1.28", "C4 0.97 3.04 0.65", "C5 -2.77 0.61 0.85", "C6 -1.72 -0.77 2.54", "C7 2.40 -0.97 1.60", "C8 -0.25 -3.27 0.26", "O9 2.14 -0.01 -1.36", "O10 -0.99 -0.43 -1.66", "C -3.89 -0.31 0.38", "H -4.25 -0.95 1.20", "H -3.54 -0.96 -0.42", "H -4.74 0.26 0.01", "H -2.51 1.28 0.01", "H -3.13 1.27 1.65", "H -0.77 -1.20 2.85", "H -2.45 -1.59 2.50", "H -2.05 -0.08 3.33", "C 0.90 -2.79 1.12", "N 1.18 -1.38 0.93", "H -0.44 -4.33 0.41", "H -0.01 -3.12 -0.80", "H -1.17 -2.72 0.49", "H 1.80 -3.38 0.87", "H 0.69 -3.00 2.19", "H 3.27 -1.54 1.24", "H 2.34 -1.11 2.69", "H 2.61 0.09 1.41", "C 2.35 3.26 0.07", "C 0.98 2.80 2.15", "H 2.99 2.39 0.25", "H 2.29 3.43 -1.00", "H 2.83 4.14 0.53", "H 0.36 3.94 0.45", "H -0.03 2.61 2.51", "H 1.60 1.93 2.39", "H 1.38 3.66 2.68", "H 2.46 -0.90 -1.20", "Si -1.28 -0.98 -3.13", "H -0.86 2.71 -0.85", "Si 2.50 0.70 -2.81", "H -3.80 2.83 -1.36", "O -1.57 3.22 -1.33", "O 1.20 1.57 -3.16", "O -0.44 -2.35 -3.36", "O -0.80 0.13 -4.23", "O 2.73 -0.46 -3.91", "O 3.80 1.65 -2.69", "O -2.82 -1.39 -3.41", "O 2.68 -3.45 -1.69", "O 2.58 5.01 -3.36", "H 3.60 -3.47 -1.38", "O -1.63 -4.68 -2.71", "O -5.35 -1.52 -2.70", "Si -0.57 -3.92 -3.67", "O 0.90 -4.53 -3.38", "O -4.72 2.84 -1.66", "O 0.05 4.88 -2.68", "O 4.38 6.04 -1.67", "Si -4.28 -0.75 -3.65", "Si 0.00 1.53 -4.25"]}, "run_times": ["the ground state of a slab in VASP, in PBEsol and then r²SCAN and then HSE06, with its answer to a field (147 atoms): 2,305 s on 16 vCPUs (AMD EPYC).", "a core hole of a slab in VASP, in PBEsol and then r²SCAN and then HSE06, 10 runs (147 atoms): 1,088 to 2,059 s each on 16 vCPUs (AMD EPYC)."]}